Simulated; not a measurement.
{"formula": "RaZr(PO4)2", "space_group": "C2/m", "property": "band gap", "method": {"name": "HSE06, without phonons or spin–orbit coupling, but for the values that name the coupling", "program": "dft"}, "notes": ["The change that spin–orbit coupling makes to the gap is from HSE06 made self-consistent with it.", "Coordinates of k are in the reciprocal axes of the conventional cell.", "The remaining notes are on the crystal's structure and ground state.", "Nearly all the compounds of Ra from which the hull is built are copies of like elements' compounds, so a missing competing phase is likelier than usual."], "structure": {"cell": {"a": 8.705, "b": 5.34, "c": 8.073, "beta": 93.33}, "sites": [["Ra", "2a", 0, 0, 0], ["Zr", "2c", 0, 0, 0.5], ["P", "4i", 0.3611, 0, 0.7171], ["O", "4i", 0.2231, 0, 0.59], ["O", "4i", 0.3166, 0, 0.8955], ["O", "8j", 0.0406, 0.2652, 0.316]], "relaxed_in": "r²SCAN", "starting_structure": "a guess, made by putting other elements into another crystal's structure, with its cell estimated from like compounds, by learned potentials and a fit to DFT's volumes"}, "values": {"band_gap_eV": 6.16, "gap_type": "indirect", "valence_top_at": "zone-boundary point k = (0, 0, 0.5)", "conduction_bottom_at": "Γ", "least_direct_gap_eV": 6.23, "least_direct_gap_at": "Γ", "band_gap_with_spin_orbit_eV": 6.15, "least_direct_gap_with_spin_orbit_eV": 6.21}, "ground_state": {"method": "r²SCAN", "program": "dft", "energy_above_hull_meV_per_atom": 0, "band_gap_eV": 4.97, "band_gap_with_spin_orbit_eV": 4.97, "magnetic_order": "none"}, "notes_on_the_results": {"on_the_method": {"known_error": "In our tests on 19 crystals other than halides to which it gave over 6 eV, HSE06 missed the measured gap, mostly an edge of absorption, by 0.65 eV on average, and was usually too narrow."}}, "run_times": {"this_property": ["HSE06 single point with band energies, 2 runs (12 atoms): 6 s (30 k-points, bands at 5 k-points) and 6 s (18 k-points, bands at 1 k-point) on 16 vCPUs (AMD EPYC).", "HSE06+SOC single point with band energies (12 atoms, 18 k-points, bands at 1 k-point): 2.6 min on 32 vCPUs (Intel Xeon).", "Together these used 86 vCPU-minutes."]}}